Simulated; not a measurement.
{"material": "amorphous SiO₂/largely crystalline HfO₂ with an oxide layer of 75% Ta and 25% Al", "family": "dipole layers between amorphous silica and largely crystalline hafnia", "design": {"dopant": "Al", "codopant": "Ta", "share": 75}, "added_cations_1e14_per_cm2": {"Al": 1.81, "Ta": 5.44}, "method": "Learned potentials made this structure. NEP89 quenched the two films, and PET-MAD relaxed them, and then, with every mass set to 25 u, melted the middle of the stack at 5000 K, held it at 3200 K for 4.5 ps, cooled it to 1400 K in 9 ps and then to 100 K, and relaxed it. r²SCAN at 500 eV (PAW, Γ point, dipole correction) then relaxed it for up to 12 steps, towards 0.12 eV/Å. Atoms tagged 0 stayed where the potentials put them, and those tagged 2 moved as one body. The undoped stacks' and crystalline oxides' values were calculated beforehand in the DFT code, with the same PAW files. A threshold shift is the vacuum step of a blank, which is the same stack with a layer of HfO₂, less this stack's.", "check_against_measurements": "This method missed its check: for six elements, differences between mean shifts were 0.32 V off, where 0.25 was allowed and predicting no change gives 0.44. That supports a large change's direction, and not its size. The other quantities are unchecked. Measured with Al alone, in other stacks: +40 mV for each 10¹⁴/cm² (Suarez-Segovia et al., IEEE Electron Device Letters), and +0.12 V for 0.56 nm of its oxide (Zheng et al., IEEE Transactions on Electron Devices, 2022).", "limits": "There is no silicon channel, gate metal or fixed charge, and the layer was put at the interface by hand. The potentials have no explicit long-range electrostatics. PET-MAD's energies favour large dipoles more than r²SCAN's do, so it probably exaggerates differences between layers. The slab's free faces can set its gap. The melt's height is fixed by an assumed volume for each oxide, which the added thickness mostly repeats.", "note": "This is one small glass. Its step scatters from glass to glass by 0.6 to 1.2 V, depending on the layer, so only the mean of many is a prediction. A state's shares are as the DFT code divides it among the atoms, and another division would give other shares.", "zero_of_the_shifts": "The blank only adds HfO₂ to HfO₂, which should shift nothing, yet its vacuum step lies 0.26 ± 0.05 V from that of the stack with no layer, for an unknown cause. So the zero of these shifts is unsure by about that much, and those from the blank were mostly more negative than the measured ones.", "threshold_shift_of_all_cells_V": {"mean": 0.017, "standard_error": 0.079, "cells": 126, "mean_from_the_stack_with_no_layer": 0.278}, "r2SCAN": {"vacuum_step_hafnia_less_silica_eV": -1.394, "slab_gap_eV": 2.206, "highest_filled_state_shares": {"Si": 0.0, "O": 0.92, "Hf": 0.08, "Ta": 0.0, "Al": 0.0}, "lowest_empty_state_shares": {"Si": 0.0, "O": 0.35, "Hf": 0.1, "Ta": 0.55, "Al": 0.0}, "threshold_shift_V": -0.146, "largest_force_left_eV_per_angstrom": 0.113, "dopants": {"Al": {"effective_coordination_number": 4.01, "oxygen_bond_angstrom": 1.783, "share_of_its_oxygens_on_Si": 0.44, "share_of_its_oxygens_on_Hf": 0.22}, "Ta": {"effective_coordination_number": 4.57, "oxygen_bond_angstrom": 1.899, "share_of_its_oxygens_on_Si": 0.12, "share_of_its_oxygens_on_Hf": 0.68}}, "Si_O_Si_bridges": 44, "oxygens_on_one_Si": 9, "O_O_bonds": 0}, "structure_from_the_learned_potentials": {"cell_angstrom": [10.5, 10.5, 30.0], "elements": "Si O Si O O O O Si Si Si O Si Si O O O O O Si O O O Si Si O O Si O O Si Si O Si O O O O O Si O O Si O O O O O Si Si O O O O Si Si O O O O O O Si Si O O O O Si O Si O O O Hf Hf O Hf Hf O Hf Hf O O O O O O O O O Hf Hf Hf O O O O O O O Hf Hf Hf Hf O O O O Hf O O O Hf O O Hf O O O O O Hf O O O O O Hf O O O O Hf O Hf Hf Hf Hf O O O O O Hf O Ta O O O O Ta O Ta O O Ta O Al O Al O O Ta O O O O O Ta O", "tags": "11111001000011011001110101010110000100111000010100101100000111001011101122211121121121111122211112121112121211111212221211212212111211111211122111111111111111111111111111", "positions_angstrom": [[6.32, 7.025, 9.653], [0.599, 0.94, 12.689], [0.26, 3.576, 10.333], [2.979, 1.561, 12.048], [7.171, 0.534, 9.826], [4.228, 0.771, 6.135], [3.615, 0.023, 8.489], [10.207, 6.321, 10.231], [8.544, 1.323, 6.251], [1.654, 8.799, 6.755], [7.317, 7.693, 6.232], [6.32, 3.353, 6.287], [7.191, 6.118, 12.505], [6.964, 3.131, 10.589], [10.498, 6.438, 8.676], [6.874, 6.268, 10.945], [9.24, 7.578, 10.559], [3.289, 8.769, 6.586], [4.272, 9.977, 7.104], [6.421, 8.614, 9.866], [9.03, 1.645, 15.573], [0.996, 5.192, 13.666], [1.027, 1.058, 5.966], [5.814, 3.02, 9.368], [3.034, 5.487, 8.152], [4.671, 2.048, 9.996], [7.544, 6.204, 6.875], [0.897, 6.382, 11.386], [8.376, 9.32, 8.115], [4.483, 1.453, 11.502], [6.772, 3.138, 12.23], [3.107, 3.1, 7.261], [0.102, 6.146, 7.096], [7.594, 2.522, 5.702], [7.888, 10.376, 5.835], [7.917, 2.477, 13.229], [9.104, 5.886, 6.568], [1.35, 9.315, 8.297], [1.374, 1.646, 11.436], [9.618, 10.166, 10.117], [9.684, 4.774, 10.433], [2.081, 4.222, 7.796], [1.308, 1.248, 7.572], [0.946, 4.78, 6.789], [2.177, 1.953, 5.188], [10.341, 2.079, 10.583], [8.712, 1.345, 7.895], [6.527, 9.896, 10.811], [7.343, 9.203, 6.835], [6.665, 4.953, 6.294], [5.403, 2.324, 12.528], [1.139, 9.95, 5.708], [5.173, 10.444, 11.491], [3.975, 5.528, 9.481], [8.544, 0.18, 9.019], [5.803, 9.532, 7.227], [6.145, 2.661, 7.765], [0.892, 7.412, 6.447], [7.179, 6.339, 8.453], [6.668, 4.625, 12.862], [1.258, 3.741, 9.091], [8.173, 2.769, 14.819], [2.012, 0.276, 8.683], [4.918, 3.121, 5.45], [3.266, 5.284, 10.876], [10.025, 1.533, 5.606], [1.785, 0.661, 10.188], [9.187, 9.068, 11.208], [5.181, 4.481, 9.25], [3.613, 2.255, 5.961], [4.729, 6.944, 9.409], [7.748, 9.482, 11.843], [1.986, 9.632, 22.963], [8.992, 7.961, 24.093], [0.253, 5.524, 22.485], [2.09, 10.026, 19.525], [9.015, 2.698, 22.01], [9.246, 0.169, 16.816], [9.001, 4.535, 22.991], [4.018, 4.881, 19.174], [5.542, 7.767, 20.302], [7.242, 6.716, 24.221], [10.114, 6.736, 15.222], [7.332, 1.073, 21.544], [5.49, 1.569, 23.668], [3.328, 1.56, 18.238], [3.864, 8.835, 20.752], [5.39, 6.458, 18.769], [1.493, 8.257, 14.12], [8.434, 7.167, 18.54], [3.733, 0.234, 23.5], [7.234, 0.233, 23.512], [5.489, 7.97, 24.087], [3.599, 6.306, 20.553], [5.635, 1.606, 19.557], [0.055, 5.562, 17.276], [2.195, 4.162, 18.499], [3.744, 9.156, 24.803], [9.073, 10.297, 18.971], [8.992, 1.565, 23.684], [0.313, 0.346, 19.766], [0.066, 6.98, 13.166], [3.993, 0.22, 19.765], [3.753, 5.528, 22.484], [4.215, 3.863, 20.844], [1.991, 1.569, 23.666], [7.331, 8.867, 20.604], [1.981, 7.062, 22.287], [7.247, 5.313, 18.642], [4.035, 1.04, 21.555], [4.156, 3.549, 16.377], [6.408, 7.212, 13.326], [0.176, 4.541, 19.326], [5.503, 4.542, 22.98], [2.278, 5.85, 15.905], [0.232, 0.231, 23.51], [5.483, 7.061, 22.281], [3.742, 6.714, 24.224], [1.274, 3.221, 16.01], [0.238, 9.151, 24.812], [2.022, 7.135, 18.636], [7.122, 0.213, 19.586], [7.232, 9.154, 24.812], [10.175, 8.514, 17.175], [2.002, 4.539, 22.982], [0.243, 6.71, 24.23], [7.273, 3.591, 21.427], [7.257, 5.526, 22.483], [0.16, 6.257, 20.439], [4.86, 8.98, 14.602], [10.264, 8.938, 12.425], [5.491, 9.634, 22.951], [5.786, 2.273, 17.217], [10.341, 1.066, 21.526], [1.412, 7.506, 16.86], [9.007, 7.781, 20.402], [5.523, 2.596, 21.81], [1.988, 7.964, 24.092], [3.509, 4.712, 13.532], [8.809, 4.152, 18.97], [0.008, 3.818, 21.2], [8.995, 7.058, 22.285], [8.986, 9.628, 22.966], [2.051, 7.983, 20.431], [0.607, 0.777, 17.379], [8.749, 7.15, 16.618], [7.455, 8.255, 15.872], [5.53, 9.552, 19.063], [7.283, 6.212, 20.557], [9.855, 9.868, 15.023], [3.726, 10.011, 15.568], [5.747, 3.96, 18.44], [1.774, 2.348, 17.66], [8.772, 6.294, 12.865], [1.375, 3.455, 11.626], [0.342, 4.78, 15.462], [4.838, 0.733, 16.334], [2.281, 4.886, 12.227], [7.375, 0.943, 17.609], [6.024, 7.707, 14.885], [9.222, 4.055, 14.957], [7.707, 5.618, 16.697], [3.888, 5.04, 15.295], [2.278, 0.36, 14.727], [0.161, 8.886, 20.591], [5.128, 6.355, 15.61], [6.822, 2.975, 15.693], [2.865, 8.888, 16.752], [0.75, 10.006, 13.889], [0.588, 2.407, 19.152]]}, "structure_after_r2SCAN": {"cell_angstrom": [10.5, 10.5, 30.0], "elements": "Si O Si O O O O Si Si Si O Si Si O O O O O Si O O O Si Si O O Si O O Si Si O Si O O O O O Si O O Si O O O O O Si Si O O O O Si Si O O O O O O Si Si O O O O Si O Si O O O Hf Hf O Hf Hf O Hf Hf O O O O O O O O O Hf Hf Hf O O O O O O O Hf Hf Hf Hf O O O O Hf O O O Hf O O Hf O O O O O Hf O O O O O Hf O O O O Hf O Hf Hf Hf Hf O O O O O Hf O Ta O O O O Ta O Ta O O Ta O Al O Al O O Ta O O O O O Ta O", "tags": "11111001000011011001110101010110000100111000010100101100000111001011101122211121121121111122211112121112121211111212221211212212111211111211122111111111111111111111111111", "positions_angstrom": [[6.303, 7.026, 9.642], [0.562, 0.944, 12.684], [0.25, 3.564, 10.323], [2.95, 1.533, 12.037], [7.173, 0.53, 9.83], [4.228, 0.771, 6.135], [3.615, 0.023, 8.489], [10.216, 6.308, 10.236], [8.544, 1.323, 6.251], [1.654, 8.799, 6.755], [7.317, 7.693, 6.232], [6.32, 3.353, 6.287], [7.113, 6.131, 12.514], [6.94, 3.114, 10.606], [10.498, 6.438, 8.676], [6.843, 6.283, 10.948], [9.258, 7.567, 10.568], [3.289, 8.769, 6.586], [4.272, 9.977, 7.104], [6.399, 8.617, 9.855], [8.824, 1.702, 15.709], [0.844, 5.17, 13.716], [1.027, 1.058, 5.966], [5.802, 3.011, 9.368], [3.034, 5.487, 8.152], [4.655, 2.031, 9.981], [7.544, 6.204, 6.875], [0.875, 6.341, 11.446], [8.376, 9.32, 8.115], [4.456, 1.446, 11.489], [6.72, 3.131, 12.242], [3.107, 3.1, 7.261], [0.102, 6.146, 7.096], [7.594, 2.522, 5.702], [7.888, 10.376, 5.835], [7.801, 2.442, 13.29], [9.104, 5.886, 6.568], [1.35, 9.315, 8.297], [1.345, 1.638, 11.428], [9.618, 10.157, 10.117], [9.678, 4.767, 10.421], [2.081, 4.222, 7.796], [1.308, 1.248, 7.572], [0.946, 4.78, 6.789], [2.177, 1.953, 5.188], [10.318, 2.072, 10.56], [8.712, 1.345, 7.895], [6.523, 9.891, 10.807], [7.343, 9.203, 6.835], [6.665, 4.953, 6.294], [5.328, 2.354, 12.519], [1.139, 9.95, 5.708], [5.178, 10.452, 11.498], [3.958, 5.52, 9.494], [8.544, 0.18, 9.019], [5.803, 9.532, 7.227], [6.145, 2.661, 7.765], [0.892, 7.412, 6.447], [7.179, 6.339, 8.453], [6.634, 4.623, 12.858], [1.264, 3.736, 9.094], [7.986, 2.786, 14.881], [2.012, 0.276, 8.683], [4.918, 3.121, 5.45], [3.227, 5.28, 10.88], [10.025, 1.533, 5.606], [1.76, 0.649, 10.186], [9.188, 9.059, 11.204], [5.164, 4.471, 9.274], [3.613, 2.255, 5.961], [4.712, 6.937, 9.418], [7.743, 9.454, 11.834], [1.704, 9.655, 23.003], [8.71, 7.984, 24.133], [-0.029, 5.547, 22.525], [1.824, 10.03, 19.615], [8.744, 2.723, 22.058], [9.03, 0.159, 16.859], [8.719, 4.558, 23.03], [3.767, 4.867, 19.207], [5.286, 7.785, 20.338], [6.96, 6.739, 24.261], [9.922, 6.727, 15.24], [7.047, 1.089, 21.586], [5.208, 1.592, 23.708], [3.039, 1.559, 18.318], [3.607, 8.828, 20.785], [5.12, 6.469, 18.812], [1.3, 8.264, 14.349], [8.218, 7.195, 18.562], [3.451, 0.256, 23.54], [6.952, 0.256, 23.552], [5.207, 7.992, 24.127], [3.286, 6.288, 20.568], [5.375, 1.603, 19.59], [-0.198, 5.566, 17.292], [1.92, 4.169, 18.576], [3.462, 9.178, 24.843], [8.821, 10.257, 19.012], [8.71, 1.588, 23.723], [0.042, 0.349, 19.814], [-0.025, 6.972, 13.23], [3.733, 0.214, 19.807], [3.47, 5.55, 22.523], [3.96, 3.866, 20.872], [1.709, 1.592, 23.705], [7.074, 8.878, 20.659], [1.699, 7.085, 22.326], [6.989, 5.36, 18.666], [3.768, 1.044, 21.587], [3.942, 3.616, 16.474], [6.297, 7.193, 13.352], [-0.103, 4.563, 19.359], [5.221, 4.564, 23.02], [2.082, 5.85, 15.962], [-0.051, 0.254, 23.55], [5.201, 7.084, 22.321], [3.46, 6.737, 24.264], [1.047, 3.2, 16.058], [-0.044, 9.174, 24.852], [1.697, 7.209, 18.628], [6.871, 0.217, 19.635], [6.95, 9.177, 24.852], [9.961, 8.551, 17.135], [1.72, 4.562, 23.022], [-0.039, 6.733, 24.27], [6.998, 3.608, 21.482], [6.975, 5.548, 22.523], [-0.118, 6.277, 20.478], [4.72, 9.02, 14.644], [10.258, 8.921, 12.437], [5.209, 9.657, 22.991], [5.605, 2.306, 17.268], [10.063, 1.091, 21.559], [1.219, 7.576, 16.804], [8.757, 7.804, 20.44], [5.251, 2.605, 21.846], [1.706, 7.987, 24.132], [3.359, 4.754, 13.564], [8.53, 4.184, 19.009], [-0.27, 3.846, 21.239], [8.713, 7.081, 22.325], [8.704, 9.651, 23.006], [1.778, 7.99, 20.451], [0.366, 0.758, 17.472], [8.555, 7.134, 16.645], [7.285, 8.26, 15.878], [5.284, 9.551, 19.107], [7.015, 6.239, 20.591], [9.677, 10.005, 15.003], [3.576, 10.019, 15.641], [5.536, 3.967, 18.515], [1.505, 2.36, 17.734], [8.691, 6.335, 12.865], [1.342, 3.446, 11.629], [0.149, 4.769, 15.502], [4.631, 0.768, 16.439], [2.184, 4.924, 12.21], [7.15, 0.966, 17.679], [5.861, 7.719, 14.888], [9.012, 4.086, 14.989], [7.46, 5.637, 16.725], [3.701, 5.073, 15.335], [2.14, 0.368, 14.789], [-0.105, 8.904, 20.667], [4.929, 6.4, 15.628], [6.606, 3.0, 15.71], [2.731, 8.905, 16.84], [0.61, 10.042, 13.924], [0.265, 2.434, 19.186]]}, "run_times": ["melt and quench of 2 cells with the learned potential PET-MAD, 64 runs (170 atoms): 2,696 to 5,265 s each on 4 vCPUs (AMD EPYC, Intel Xeon).", "r²SCAN relaxation, 128 runs (170 atoms): 122 to 1,030 s each on 16 vCPUs (AMD EPYC, Intel Xeon).", "HSE06 single point, 4 runs (170 atoms): 577 to 1,175 s each on 16 vCPUs (Intel Xeon)."]}